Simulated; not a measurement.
{"formula": "SrRuO4", "space_group": "I4_1/a", "property": "band gap and magnetic moments under pressure", "method": {"name": "r²SCAN, from cells of slightly less and more volume with the shape and atoms relaxed, at 0 K", "program": "our DFT code", "known_error": "In our tests of r²SCAN on nine mostly stiff crystals without moments, the gap's dE/d ln V was on average 1.0 eV from the measured one and its dE/dP 7 meV per GPa, though a soft crystal's error per GPa can be many times that, and those tests say nothing of a magnet's slopes."}, "notes": ["The remaining notes are on the crystal's structure and ground state.", "r²SCAN can choose the wrong magnetic order, or give one to a crystal that really has none."], "caution": "Some of these results are doubtful; see the notes after them.", "values": {"gap_slope_with_pressure_meV_per_GPa": -5.5, "gap_slope_with_log_volume_eV": 0.4, "least_direct_gap_slope_with_log_volume_eV": 0.19, "log_moment_slope_with_log_volume": 0.08, "hydrostatic_bulk_modulus_GPa": 72.7}, "structure": {"origin_choice": 2, "cell": {"a": 5.379, "c": 12.096}, "sites": [["Sr", "4a", 0, 0.25, 0.125], ["Ru", "4b", 0, 0.25, 0.625], ["O", "16f", 0.1368, 0.0102, 0.7052]], "relaxed_in": "r²SCAN", "starting_structure": "a calculated one from the Open Quantum Materials Database"}, "ground_state": {"method": "r²SCAN", "program": "our DFT code", "energy_above_hull_meV_per_atom": 0, "band_gap_eV": 0.89, "magnetic_order": "antiferromagnetic"}, "notes_on_the_results": {"notes": ["With 2% less and more volume (steps of 0.02 in ln V), and the shape and atoms relaxed, in the same magnetic order, the pressure changes by +1.52 and −1.38 GPa, which is a bulk modulus of 72.7 GPa. Each 1% of volume changes a by 0.28% and c by 0.45%.", "The r²SCAN gap changes by −8 meV when squeezed and by +8 meV when stretched, so dE/d ln V is 0.40 eV and dE/dP is −5.5 meV per GPa.", "The least direct gap changes by −3 meV when squeezed and by +4 meV when stretched, so its dE/d ln V is 0.19 eV and its dE/dP is −2.5 meV per GPa.", "The integral of the spin density's size, which is 0.34 μB per atom, changes by −0.17% when squeezed and by +0.16% when stretched, so d ln m/d ln V is 0.08.", "A slope of under 1 eV in the volume is within the method's error, so even its sign is unsure.", "The remaining notes are on the crystal's structure and ground state.", "An estimate puts this formula's other structure higher. It rests on a stored DFT result in VASP's r²SCAN, shifted by a fit to the scale of our DFT code's r²SCAN. Only the shift depends on a structure that a learned potential relaxed.", "Without a U, the gap in r²SCAN of a compound with moments on an open d shell can be several times too narrow.", "The ground state leaves out spin–orbit coupling, which is strong on Ru, and can change or remove the moments, and with them the order and any gap."]}, "run_times": {"this_property": ["Our DFT code, r²SCAN relaxation in a fixed cell, 9 runs (24 atoms, 120 k-points, spin-polarised): from 63 s (1 step) to 4.3 min (6 steps) on 16 vCPUs, summing to 24 min.", "Our DFT code, r²SCAN single point with band energies, 3 runs (24 atoms, 120 k-points, bands at 76 k-points, spin-polarised): 30 to 98 s each on 16 vCPUs, summing to 2.7 min.", "Together these used 7.2 vCPU-hours."]}}